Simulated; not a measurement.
{"formula": "Ca2RuAuN", "space_group": "P4/mmm", "property": "Bader charges", "method": {"name": "r²SCAN, with Bader's analysis of the density", "program": "our DFT code", "known_error": "In our tests on over 100 crystals, our DFT code's and VASP's mean charges of an element differed by 0.01 e in the median, and by about 0.3 e at most, in perchlorates, where our DFT code's match a calculation with all the electrons."}, "notes": ["A Bader charge is not an oxidation state: in a salt it's usually smaller, and in an alloy it also counts how the atoms share the space.", "Our own script averages the atoms' charges, and gives any maximum of the density on a bond between two like atoms of a non-metal or metalloid to those atoms.", "Electrons between the atoms, as in an electride, count as an atom's unless the density has a maximum there.", "The values leave out spin–orbit coupling."], "values": {"mean_charges_e": {"Ca": 1.41, "Ru": -0.12, "Au": -1.25, "N": -1.45}, "mean_basin_volumes_Å3": {"Ca": 13.0, "Ru": 23.1, "Au": 32.8, "N": 12.7}}, "structure": {"cell": {"a": 5.016, "c": 3.756}, "sites": [["Ca", "2e", 0, 0.5, 0.5], ["Ru", "1a", 0, 0, 0], ["Au", "1c", 0.5, 0.5, 0], ["N", "1b", 0, 0, 0.5]], "relaxed_in": "r²SCAN", "starting_structure": "a calculated one from the Alexandria database"}, "ground_state": {"method": "r²SCAN", "program": "our DFT code", "energy_above_hull_meV_per_atom": 56, "magnetic_order": "none"}, "run_times": {"this_property": ["Our DFT code, r²SCAN single point with Bader charges (5 atoms, 882 k-points): 12 s on 4 vCPUs (AMD EPYC)."]}}